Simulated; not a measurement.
{"formula": "HfAl2Ge", "space_group": "I4/mmm", "property": "optical response and colour of a metal", "method": {"name": "r²SCAN", "program": "dft", "known_error": "In our tests on 21 metals, its reflectance near 633 nm missed the measured one by 4 percentage points in the median, but by 19 to 28 in copper, TiN and AuAl₂, and in an earlier test by 38 in VN."}, "notes": ["The spectrum is that of independent particles, without local fields or spin–orbit coupling. The free electrons' damping isn't calculated, but taken as 0.1 eV. The transitions between bands are smeared by 0.1 eV, and their lifetimes, which would smooth peaks and dips, are left out.", "A reflectance is a flat surface's at normal incidence, and the colour is that of its mirror reflection in daylight. They and ε are means over polarisations. The film is free-standing and has that mean ε, and the sunlight is AM1.5G. The sphere is far smaller than the wavelength, and a value for a range is a mean over photon energy.", "The lowest plasmon is taken as the first energy at which ε₁ rises through zero with an ε₂ under 2, or under 5 if that zero is sharp. The strongest peak of energy loss can lie far higher. Over 8 eV ε₁ often grazes zero, so the plasmon can be many eV wide, and another zero could have counted. Its energy hasn't been tested against measurement."], "values": {"unscreened_plasma_energy_of_free_electrons_eV": 5.05, "least_unscreened_plasma_energy_over_polarisations_eV": 4.74, "polarisation_of_plasmon_and_onset": "along c", "lowest_plasmon_eV": 17.8, "interband_onset_eV": null, "reflectance_percent": {"450 nm": 61, "550 nm": 59, "633 nm": 57, "650 nm": 56}, "permittivity_at_633_nm": {"ε1": 14, "ε2": 32}, "interband_ε2": {"0.5 eV": 12, "0.75 eV": 8.5, "1 eV": 47, "1.25 eV": 30, "1.5 eV": 24, "2 eV": 32, "3 eV": 28, "5 eV": 11}, "colour_CIELAB": {"L*": 81, "a*": -1, "b*": -2, "C*": 2}, "sunlight_absorbed_by_an_opaque_piece_percent": 41, "daylight_through_a_10_nm_film_percent": 12, "width_of_hyperbolic_range_eV": 0.0, "absorption_of_a_small_sphere_in_water_um2_per_um3": {"400 to 700 nm": 7.8, "700 to 1350 nm": 3.7}, "mean_interband_ε2_from_800_to_2500_nm": 24}, "structure": {"cell": {"a": 3.862, "c": 9.057}, "sites": [["Hf", "2a", 0, 0, 0], ["Al", "4d", 0, 0.5, 0.25], ["Ge", "2b", 0, 0, 0.5]], "relaxed_in": "r²SCAN", "starting_structure": "a calculated one from the Alexandria database"}, "ground_state": {"method": "r²SCAN", "program": "dft", "energy_above_hull_meV_per_atom": 33, "magnetic_order": "none"}, "notes_on_the_results": {"notes": ["The free electrons' plasma energy is 5.05 eV (4.7 across c and 5.6 along c). The plasmon is given for light polarised along c, where the crystal conducts best. That polarisation's ε₁ first rises through zero at 0.77 eV, but with an ε₂ of 14 that is too damped to count as a plasmon. The lowest zero that is sharp, or has little loss, is the plasmon at 17.80 eV.", "Up to 8 eV, the mean ε₂ of the transitions between bands has local peaks of 47 at 1.1 eV and 34 at 2.3 eV. For light polarised along c, the ε₂ of the transitions between bands is already over 1 at 0.3 eV, the lowest energy that is looked at, so no onset is given. A clear window, in which it stays under 1 just above the plasmon, is looked for only where the plasmon lies under 5 eV.", "At 633 nm, depending on the polarisation, it reflects 57% across c and 55% along c, a contrast of 2 points.", "Between 0.5 and 5 eV, a small sphere of it in water absorbs with its most prominent peak at 0.75 eV, where its cross-section for each volume is 5.2 μm² per μm³ and ε is −5.6 + 14i for the polarisation that absorbs most. By 5 eV that cross-section has risen further, to 48. The sphere's plasmon needs ε₁ near −3.5 and a small ε₂.", "From 1.08 eV to 1.45 eV, ε₁ is negative for one polarisation and positive for another, and that is the widest of several such stretches. But to count as hyperbolic it has to be larger in size than ε₂ in both, and no such range is 0.05 eV wide. Within that stretch it comes nearest at 1.20 eV, where ε is 6.6 + 30i across c and −9.8 + 45i along c."]}, "run_times": {"this_property": ["r²SCAN single point with independent-particle optics (4 atoms, 864 k-points, 50 bands, k·p interpolation between the k-points): 30 s on 4 vCPUs (AMD EPYC)."]}}